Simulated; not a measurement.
{"series": "Selective deposition: a layer of each inhibitor on bare NiSi(010), in the setting Pnma, whose b is the shortest axis", "what_changes": "the inhibitor", "about": "These values are gathered from the members' own records, and the series may have further members that aren't given here. A pair of members is compared in the methods that have both. The methods disagree on it if two put it in opposite orders, each by more than any stated margin, and it's otherwise too close to tell if one is within that margin. Signs are counted likewise. A percentage is null where the mean size is within the margin. Agreement between methods doesn't show that they're right.", "quantities": [{"quantity": "the energy of adding the first molecule, in eV", "methods_and_checks": ["Plane-wave PAW DFT on slabs in the DFT code, with no zero-point terms. Learned potentials proposed the packings, r²SCAN+rVV10 relaxed them, and any other method is a single point on those. Each energy is that of its own equation, and the full layer is by our own criterion. A lower packing may exist. This method's transition states missed our check against measurements: r²SCAN+rVV10 put 18 of 19, mostly of small molecules on silicon and metals, lower against the gas than experiments do, and was off by 0.38 eV on average (76% of their mean size, or 3.7 decades in a rate at 250 °C), and rev-vdW-DF2 by 0.30 eV (59%). A second check judged r²SCAN+rVV10's mean errors by pass marks that we fixed beforehand. Its measurements are mostly of small molecules, and its desorptions mostly of weakly bound ones, near 200 K. The 55 free-energy barriers to desorption from metals were 22% off, mostly too high, which passes, but is no better than guessing one value for all (rev-vdW-DF2 was 30% off, mostly too low, and misses). Without Au and Ag r²SCAN+rVV10's error is 32%, which would miss. The 31 on bare oxides and graphite were 18% off, which passes (rev-vdW-DF2 was 29% off, and misses). The 20 prefactors of desorption were 1.5 decades off, mostly too high, which only just passes, but is no better than guessing one value for all. The 16 free-energy barriers to a first reaction on metals were 26% off, mostly too low, which misses (rev-vdW-DF2 was 26% off, mostly too low, and misses). The 14 free-energy barriers to a layer's decomposition on metals were 51% off, mostly too high, which misses, and is no better than guessing one value for all (rev-vdW-DF2 was 50% off, and misses). The worst was four times too high, in a perfect layer that left its fragments no free site, and 3 more layers gave no value. The 10 chances that a precursor reacts at a collision were 4.2 decades off, too high in 8, which misses, and is no better than guessing one value for all (rev-vdW-DF2 was 4.0 decades off, too high in 8, and misses). About half of those references are our estimates from the dose that saturates a face, whereas the calculation is for its best site. The 12 chances that H₂ or CH₄ reacts at a collision with a metal were 1.6 decades off, too high in 12, which passes (rev-vdW-DF2 was 1.0 decades off, too high in 10, and passes). The 43 full layers' densities were 27% off, which misses. On metals the outcome was right for 42 of 43 molecules that react on heating, and 18 of 27 that leave whole, which misses. Another 5 of its slowest cases hadn't ended. No rate was checked for a precursor of Mo, Ru or Hf, on a native oxide, or for any precursor on a layer. The agreement is also counted without RPBE, for lack of a dispersion term. These are calculated steps on ideal slabs, and no forecast of whether or where a film grows, even where the methods agree. A rule that we built on such steps called 22 of 50 published cases of selective deposition rightly (44%), where always saying “no selectivity” gets 25."], "members": [{"member": "BuSH [butanethiol]", "note": "BuSH → C₄H₉S* + H*, up to 4.4 per nm².", "r²SCAN+rVV10": -2.58, "rev-vdW-DF2": -2.29, "optB88-vdW": -2.4, "RPBE": -1.03}, {"member": "SiMe₃(NMe₂) [(dimethylamino)trimethylsilane]", "note": "SiMe₃(NMe₂) → SiC₅H₁₄N* + ½ H₂ (scission of one of its C–H bonds), up to 0.9 per nm². Its own record lists a doubt.", "r²SCAN+rVV10": -1.83, "rev-vdW-DF2": -1.48, "optB88-vdW": -1.51, "RPBE": 0.18}, {"member": "aniline", "note": "aniline → C₆H₆N* + H*, up to 3.5 per nm².", "r²SCAN+rVV10": -2.6, "rev-vdW-DF2": -2.04, "optB88-vdW": -1.99, "RPBE": 0.07}], "agreement": {"margin": 0.03, "all methods but RPBE": {"on_each_member's_sign": {"agree": 3, "disagree": 0}, "on_each_pair's_order": {"agree": 2, "disagree": 0, "too_close_to_tell": 1}}, "all methods": {"on_each_member's_sign": {"agree": 1, "disagree": 2}, "on_each_pair's_order": {"agree": 2, "disagree": 0, "too_close_to_tell": 1}}, "rev-vdW-DF2 against r²SCAN+rVV10": {"on_each_member's_sign": {"agree": 3, "disagree": 0}, "on_each_pair's_order": {"agree": 2, "disagree": 0, "too_close_to_tell": 1}, "mean_difference": 0.4, "mean_absolute_difference_as_percent_of_the_mean_size": 17.1, "mean_absolute_difference_in_changes_between_members_as_percent_of_their_mean_size": 35.1}, "optB88-vdW against r²SCAN+rVV10": {"on_each_member's_sign": {"agree": 3, "disagree": 0}, "on_each_pair's_order": {"agree": 2, "disagree": 0, "too_close_to_tell": 1}, "mean_difference": 0.37, "mean_absolute_difference_as_percent_of_the_mean_size": 15.8, "mean_absolute_difference_in_changes_between_members_as_percent_of_their_mean_size": 55.8}, "RPBE against r²SCAN+rVV10": {"on_each_member's_sign": {"agree": 1, "disagree": 2}, "on_each_pair's_order": {"agree": 2, "disagree": 0, "too_close_to_tell": 1}, "mean_difference": 2.08, "mean_absolute_difference_as_percent_of_the_mean_size": 88.9, "mean_absolute_difference_in_changes_between_members_as_percent_of_their_mean_size": 145.5}}}, {"quantity": "the mean energy of adding a molecule, up to the full layer, in eV", "methods_and_checks": ["Plane-wave PAW DFT on slabs in the DFT code, with no zero-point terms. Learned potentials proposed the packings, r²SCAN+rVV10 relaxed them, and any other method is a single point on those. Each energy is that of its own equation, and the full layer is by our own criterion. A lower packing may exist. This method's transition states missed our check against measurements: r²SCAN+rVV10 put 18 of 19, mostly of small molecules on silicon and metals, lower against the gas than experiments do, and was off by 0.38 eV on average (76% of their mean size, or 3.7 decades in a rate at 250 °C), and rev-vdW-DF2 by 0.30 eV (59%). A second check judged r²SCAN+rVV10's mean errors by pass marks that we fixed beforehand. Its measurements are mostly of small molecules, and its desorptions mostly of weakly bound ones, near 200 K. The 55 free-energy barriers to desorption from metals were 22% off, mostly too high, which passes, but is no better than guessing one value for all (rev-vdW-DF2 was 30% off, mostly too low, and misses). Without Au and Ag r²SCAN+rVV10's error is 32%, which would miss. The 31 on bare oxides and graphite were 18% off, which passes (rev-vdW-DF2 was 29% off, and misses). The 20 prefactors of desorption were 1.5 decades off, mostly too high, which only just passes, but is no better than guessing one value for all. The 16 free-energy barriers to a first reaction on metals were 26% off, mostly too low, which misses (rev-vdW-DF2 was 26% off, mostly too low, and misses). The 14 free-energy barriers to a layer's decomposition on metals were 51% off, mostly too high, which misses, and is no better than guessing one value for all (rev-vdW-DF2 was 50% off, and misses). The worst was four times too high, in a perfect layer that left its fragments no free site, and 3 more layers gave no value. The 10 chances that a precursor reacts at a collision were 4.2 decades off, too high in 8, which misses, and is no better than guessing one value for all (rev-vdW-DF2 was 4.0 decades off, too high in 8, and misses). About half of those references are our estimates from the dose that saturates a face, whereas the calculation is for its best site. The 12 chances that H₂ or CH₄ reacts at a collision with a metal were 1.6 decades off, too high in 12, which passes (rev-vdW-DF2 was 1.0 decades off, too high in 10, and passes). The 43 full layers' densities were 27% off, which misses. On metals the outcome was right for 42 of 43 molecules that react on heating, and 18 of 27 that leave whole, which misses. Another 5 of its slowest cases hadn't ended. No rate was checked for a precursor of Mo, Ru or Hf, on a native oxide, or for any precursor on a layer. The agreement is also counted without RPBE, for lack of a dispersion term. These are calculated steps on ideal slabs, and no forecast of whether or where a film grows, even where the methods agree. A rule that we built on such steps called 22 of 50 published cases of selective deposition rightly (44%), where always saying “no selectivity” gets 25."], "members": [{"member": "BuSH [butanethiol]", "note": "BuSH → C₄H₉S* + H*, up to 4.4 per nm².", "r²SCAN+rVV10": -1.97, "rev-vdW-DF2": -1.75, "optB88-vdW": -1.85, "RPBE": -0.37}, {"member": "SiMe₃(NMe₂) [(dimethylamino)trimethylsilane]", "note": "SiMe₃(NMe₂) → SiC₅H₁₄N* + ½ H₂ (scission of one of its C–H bonds), up to 0.9 per nm². Its own record lists a doubt.", "r²SCAN+rVV10": -1.83, "rev-vdW-DF2": -1.48, "optB88-vdW": -1.51, "RPBE": 0.18}, {"member": "aniline", "note": "aniline → C₆H₆N* + H*, up to 3.5 per nm².", "r²SCAN+rVV10": -2.0, "rev-vdW-DF2": -1.63, "optB88-vdW": -1.72, "RPBE": -0.06}], "agreement": {"margin": 0.03, "all methods but RPBE": {"on_each_member's_sign": {"agree": 3, "disagree": 0}, "on_each_pair's_order": {"agree": 2, "disagree": 0, "too_close_to_tell": 1}}, "all methods": {"on_each_member's_sign": {"agree": 2, "disagree": 1}, "on_each_pair's_order": {"agree": 2, "disagree": 0, "too_close_to_tell": 1}}, "rev-vdW-DF2 against r²SCAN+rVV10": {"on_each_member's_sign": {"agree": 3, "disagree": 0}, "on_each_pair's_order": {"agree": 2, "disagree": 0, "too_close_to_tell": 1}, "mean_difference": 0.313, "mean_absolute_difference_as_percent_of_the_mean_size": 16.2, "mean_absolute_difference_in_changes_between_members_as_percent_of_their_mean_size": 88.2}, "optB88-vdW against r²SCAN+rVV10": {"on_each_member's_sign": {"agree": 3, "disagree": 0}, "on_each_pair's_order": {"agree": 2, "disagree": 0, "too_close_to_tell": 1}, "mean_difference": 0.24, "mean_absolute_difference_as_percent_of_the_mean_size": 12.4, "mean_absolute_difference_in_changes_between_members_as_percent_of_their_mean_size": 117.6}, "RPBE against r²SCAN+rVV10": {"on_each_member's_sign": {"agree": 2, "disagree": 1}, "on_each_pair's_order": {"agree": 2, "disagree": 0, "too_close_to_tell": 1}, "mean_difference": 1.85, "mean_absolute_difference_as_percent_of_the_mean_size": 95.7, "mean_absolute_difference_in_changes_between_members_as_percent_of_their_mean_size": 241.2}}}]}